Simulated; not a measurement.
{"formula": "ScIrAl", "space_group": "Pnma", "property": "plasma frequency and Fermi velocity", "method": {"name": "r²SCAN", "program": "The DFT code and BoltzTraP2 26.3.1", "known_error": "In our tests on 28 metals, its plasma frequencies missed the measured ones by 13% in the median and were mostly too high, most of all in the magnets Fe and FeSn, at 1.7 and 2.6 times the measured."}, "notes": ["BoltzTraP2 interpolated the bands from 1134 irreducible k-points. The sums over the Fermi surface are at 300 K, without spin–orbit coupling. The plasma frequency is Drude's, unscreened. All electrons are taken to have one mean free path λ, which isn't calculated. Correlations that make electrons heavier are left out."], "values": {"plasma_frequency_eV": 3.57, "rms_fermi_velocity_1e5_m_per_s": 3.89, "resistivity_times_mean_free_path_1e-16_ohm_m2": 16.1, "lowest_plasma_frequency_eV": 2.2, "highest_plasma_frequency_eV": 4.57, "resistivity_times_mean_free_path_along_best_axis_1e-16_ohm_m2": 9.98, "resistivity_times_mean_free_path_along_worst_axis_1e-16_ohm_m2": 38.0}, "structure": {"cell": {"a": 6.43, "b": 4.163, "c": 7.641}, "sites": [["Sc", "4c", 0.0306, 0.25, 0.1748], ["Ir", "4c", 0.2588, 0.25, 0.8755], ["Al", "4c", 0.1428, 0.25, 0.5568]], "relaxed_in": "r²SCAN", "starting_structure": "a calculated one from the Open Quantum Materials Database"}, "ground_state": {"method": "r²SCAN", "program": "dft", "energy_above_hull_meV_per_atom": 21, "magnetic_order": "none"}, "notes_on_the_results": {"notes": ["The plasma frequency is 4.57 eV along b, 3.54 along a and 2.20 along c, with a root mean square of 3.57. On their own k-mesh, these sums have 0.55 states per eV and atom at the Fermi level.", "The resistivity times λ is 9.98 × 10⁻¹⁶ Ω m² along b, 16.8 along a and 38.0 along c, with a harmonic mean of 16.1."]}, "run_times": {"this_property": ["r²SCAN single point with band energies, 7 runs (12 atoms, 224 k-points): from 7 s (bands at 75 k-points) to 32 s (bands at 1,134 k-points) on 16 vCPUs (AMD EPYC), summing to 2.0 min.", "BoltzTraP2, band interpolation and Boltzmann transport, 4 runs (12 atoms, 7 bands): from 3 s (75 irreducible k-points) to 13 s (1,134 irreducible k-points) on 4 vCPUs (AMD EPYC), summing to 27 s.", "Together these used 35 vCPU-minutes."]}}